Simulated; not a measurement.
{"formula": "TlBH4", "space_group": "Imm2", "property": "spin–orbit splittings at the band edges", "method": {"name": "r²SCAN with spin–orbit coupling", "program": "dft", "known_error": "In our tests on 11 semiconductors with no atom heavier than tellurium, r²SCAN's split-off energies were typically 5% under the measured ones (in Carrier and Wei, arXiv:cond-mat/0403409), while its gaps are usually too narrow, and its spin splittings have had only one test against measurement (Sakano et al., arXiv:1205.3005)."}, "notes": ["The bands, and so the gap, were made self-consistent with spin–orbit coupling, with no atom moved.", "Coordinates of k are in the reciprocal axes of the conventional cell.", "The remaining notes are on the crystal's structure and ground state.", "The gap in r²SCAN is typically 20 to 30% too narrow, by our tests.", "With spin–orbit coupling a gap in r²SCAN is usually too narrow, so it needn't be nearer the real one than the gap without."], "values": {"r²SCAN_gap_without_the_coupling_eV": 4.05, "r²SCAN_gap_with_the_coupling_eV": 3.44, "valence_top_at": "zone-boundary point k = (0.5, 0.5, 0)", "conduction_bottom_at": "near k = (0.01, 0.28, 0.48)", "valence_spin_splitting_meV": 0, "valence_spin_splitting_coefficient_α_eV_Å": "under 0.05", "conduction_spin_splitting_meV": 380}, "structure": {"cell": {"a": 5.146, "b": 6.525, "c": 4.635}, "sites": [["Tl", "2a", 0, 0, 0], ["B", "2b", 0, 0.5, 0.1367], ["H", "4c", 0.3052, 0, 0.484], ["H", "4d", 0, 0.3486, 0.2946]], "relaxed_in": "r²SCAN", "starting_structure": "a calculated one from the Alexandria database"}, "ground_state": {"method": "r²SCAN", "program": "dft", "energy_above_hull_meV_per_atom": 11, "magnetic_order": "none"}, "notes_on_the_results": {"notes": ["Without the coupling, neither edge is a threefold level that lies clear of the other bands, so no split-off energy is given.", "Spins at the valence edge: the band's two branches lie within 1 meV of each other. Near the zone-boundary point k = (0.5, 0.5, 0) they have no splitting that is linear in k, or one with a coefficient under 0.05 eV Å. The fit gives about 0.021, which is too small to be resolved here.", "Spins at the conduction edge: the band's two branches lie 381 meV apart. The edge is a valley away from the k-points at which time reversal makes them meet, so it has no linear coefficient. Of such points the band comes nearest to the edge at the zone-boundary point k = (0, 0.5, 0.5), 183 meV higher, near which its branches part by 2αk, with α of 1.70 eV Å along [1 0 0], 1.46 roughly along [0 3 −1], and next to nothing at right angles to both."]}, "run_times": {"this_property": ["r²SCAN+SOC single point with band energies (6 atoms, 5×5×5 k-mesh, with a search for the band edges over many further k-points): 5 s on 16 vCPUs (Intel Xeon)."]}}